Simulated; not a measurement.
{"formula": "LiAgIrF6", "space_group": "C2/c", "property": "refractive index and optical absorption", "method": {"name": "r²SCAN by independent particles, moved to HSE06's gap, without excitons, local fields, phonons or spin–orbit coupling", "program": "dft", "known_error": "We have no test on magnets, and in our tests on 54 other crystals with direct gaps over 1.2 eV, it missed the refractive index measured below the gap by 3% on average."}, "notes": ["Spin–orbit coupling, which is left out, may change the gap and this spectrum.", "The onsets share the error of HSE06's gap. In our one test on a magnet of a 4d or 5d metal HSE06's gap was about 2 eV wider than the measured one, and in 44 magnetic insulators of 3d metals it missed by 0.7 eV on average.", "The remaining notes are on the crystal's structure and ground state.", "The magnetic orders were compared without spin–orbit coupling, which is strong on Ir, and can change which is lowest.", "r²SCAN can choose the wrong magnetic order, or give one to a crystal that really has none."], "caution": "Some of these results are doubtful; see the notes after them.", "values": {"refractive_index_at_long_wavelengths": 1.91, "electronic_permittivity": 3.64, "refractive_index_at_589_nm": 1.64, "refractive_index_at_589_nm_by_polarisation": {"at 26° from c": 1.61, "at 26° from a": 1.72, "along b": 1.76}, "birefringence_at_long_wavelengths": 0.361, "birefringence_at_589_nm": 0.153, "abbe_number": null, "onset_of_direct_absorption_at_1_per_μm_eV": 1.66, "onset_above_band_gap_eV": 0.09, "onset_of_direct_absorption_at_10_per_μm_eV": 1.78, "direct_absorption_at_589_nm_per_μm": 24, "efficiency_of_an_ideal_solar_cell_0.5_μm_thick_by_direct_absorption_percent": 26.4}, "structure": {"cell": {"a": 5.291, "b": 8.959, "c": 10.3, "beta": 90.47}, "sites": [["Li", "4e", 0, 0.3201, 0.25], ["Ag", "4a", 0, 0, 0], ["Ir", "4e", 0, 0.6602, 0.25], ["F", "8f", 0.1439, 0.4986, 0.352], ["F", "8f", 0.1716, 0.1924, 0.8554], ["F", "8f", 0.1856, 0.1698, 0.3539]], "relaxed_in": "r²SCAN", "starting_structure": "a calculated one from the Alexandria database"}, "ground_state": {"method": "r²SCAN", "program": "dft", "energy_above_hull_meV_per_atom": 11, "magnetic_order": "ferromagnetic", "kind_of_order_is_decided_in_this_method": false}, "notes_on_the_results": {"notes": ["Every transition is moved up by 1.46 eV, which makes the least direct gap 1.64 eV, as in HSE06. The band gap in HSE06 is 1.58 eV, and without phonons nothing is absorbed between the two.", "The transition across r²SCAN's least direct gap, at Γ, is forbidden or nearly so: its Kane energy 2|p|²/m is under 0.01 eV. No transition at that point up to 3.0 eV higher has a mean Kane energy of 1 eV.", "Some polarisation reaches 1 per μm at 1.64 eV, and at 1.79 eV all of them do, a spread of 0.14 eV. The first polarisation lies at 27° from a and the last at 42° from c, 74° apart.", "Up to 9 eV, the mean ε₂, smoothed by 0.1 eV, has peaks of 3.8 at 1.9 eV, 3.1 at 2.5 eV, 0.48 at 3.2 eV and 1.7 at 6.1 eV.", "Light of 589 nm lies above the direct gap, so the index there is the real part of a complex one, which we haven't tested and which can change fast with the wavelength. The mean index doesn't rise from 656 nm to 486, where it is 2.19 and 1.59, so it has no Abbe number.", "Sunlight (AM1.5G) offers 26.3 mA/cm² above the band gap of 1.58 eV, of which a film 500 nm thick on a mirror, with no reflection at its front, absorbs 22.5 by direct transitions. With only the radiative loss of a perfect absorber with that gap, a film's efficiency would be 26.4%. That is as uncertain as the absorption near the edge.", "The shift exceeds the gap that it corrects, so the strength of the absorption near the edge is uncertain. Where that absorption is strong, the index is uncertain too, even at long wavelengths. In a magnet one shift for all transitions is crude, and those within an ion's own shell, which colour many such crystals, are missing. If p, d or f levels of Ir form a band edge, spin–orbit coupling mixes them, which can brighten a weak or forbidden transition, though not one that parity forbids, and can shrink the spread between polarisations.", "The remaining notes are on the crystal's structure and ground state.", "The crystal's relaxation began in space group P-31c with 18 atoms in the primitive cell, and didn't keep that symmetry.", "The magnetic order is undecided, since the lowest states are too close to rank with confidence.", "The gap depends on the order: in r²SCAN and on the same k-points, another state, with opposed spins and no net moment, has a gap that is 0.12 eV wider.", "Without a U, the gap in r²SCAN of a compound with moments on an open d shell can be several times too narrow."]}, "run_times": {"this_property": ["HSE06 single point with band energies (18 atoms, 30 k-points, bands at 7 k-points, spin-polarised): 1.8 min on 16 vCPUs (Intel Xeon).", "r²SCAN single point with independent-particle optics (18 atoms, 180 k-points, 146 bands, k·p interpolation between the k-points, spin-polarised): 2.3 min on 16 vCPUs (Intel Xeon).", "r²SCAN single point with independent-particle optics (18 atoms, 180 k-points, 1 k-point for the optics, 32 empty bands, spin-polarised): 94 s on 16 vCPUs (Intel Xeon).", "Together these used 91 vCPU-minutes."]}}